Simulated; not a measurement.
{"property": "migration barrier of a dopant or an impurity", "host": "GaP", "host_structure": "zinc-blende", "guest": "H", "defect": "interstitial H", "charge": 1, "unpaired_electrons": 0, "choice_of_charge": "A rough first look in r²SCAN tried the charges +1 and −1. This one was taken as the lowest of those over part of the gap. It needn't be the stable one at a given Fermi level.", "definition": "The highest point of the lowest path that was found on which the guest can travel without end in at least one direction, counted from the defect's lowest form (a form is a relaxed local minimum), at a fixed charge and spin. As for diffusion in equilibrium, the path needn't pass through that form, though a guest that starts there has to get out of it first. The guest may take a host atom's site while that atom stays beside it (within 3.3 Å for the lowest form, unless the path has a lower one, and about 4.7 Å on the way, or 0.3 Å more in the larger cell). It leaves out the energy to form the defect, and any trapping at others.", "method": "Plane-wave PAW DFT in our DFT code, on the host's r²SCAN lattice, with the supercell fixed and all atoms free. Forms were relaxed from many starts and joined by climbing-image elastic bands, in r²SCAN at 420 eV, in 64 sites with 2×2×2 k-points. The search then went on from its low forms and hops in 216 sites with one mean-value k-point. In all it took 73 relaxations and 32 bands in r²SCAN. r²SCAN's barrier is from single points on the deciding structures, at 520 eV with 2×2×2 k-points. HSE06's adds to each of those the change from r²SCAN to HSE06 in the 64-site cell, where both relaxed the forms and the bands. HSE06 had no search of its own. The barrier has no spin polarisation. Single points at 420 eV, with the searches' k-points, then tested the lowest form and the highest saddle against r²SCAN's triplet and, if that lay under 2.5 eV above, against a start with opposite spins. Warnings about magnetism can come from those. A charged cell has a uniform background, and no correction, which would nearly cancel in a barrier. There is no zero-point, thermal, spin–orbit or added dispersion term.", "known_errors": "Against measured barriers of interstitials, r²SCAN missed 13 in covalent semiconductors, mostly silicon, by 0.11 eV on average (at worst 0.75 too low); 5 of H, Li and He in TiO₂, SnO₂ and In₂O₃ by 0.42 eV on average (at worst 1.15 too low); and 10 loosely measured ones, most in nitrides, by 0.43 eV on average (at worst 1.15 too low). HSE06 did about as well. None was of a halogen or in HfO₂, ZrO₂ or Al₂O₃, and a measured barrier can include trapping or be along a harder direction. The search can miss a lower form or path. A second one, with other random starts and twice the effort, moved 3 of 97 barriers by over 0.1 eV. VASP, on the same structures, came within 0.02 eV of 18 r²SCAN barriers of closed-shell defects in hosts with a gap, on average, and 0.11 at worst.", "migration_barrier_eV": {"r2SCAN": 0.77, "HSE06": 0.8}, "r2SCAN_barrier_is_for_travel": "in all three dimensions", "directions": {"about": "These are r²SCAN's as relaxed, and those by extent count from form A. Directions and planes are in the conventional cell, and stand for their equivalents, which together may span more dimensions than one path does. All but the lowest had a lighter search, and so are upper bounds.", "r2SCAN_barriers_by_extent_of_travel_eV": {"in all three dimensions": 0.78}}, "path": {"about": "Structures and energies here are r²SCAN's as relaxed, before the final single points, and energies count from form A. A letter stands for all of a form's copies by symmetry, and a hop may be taken either way. Up to five of the lowest forms are listed, with those on the path. Other atoms than those named may lie well off their sites.", "forms": {"A": {"r2SCAN_energy_eV": 0.0, "is": "H between the sites. Nearest to the guest are 1 P at 1.42 Å and 1 Ga at 1.88 Å."}, "B": {"r2SCAN_energy_eV": 0.47, "is": "H between the sites. Nearest to the guest are 1 P at 1.42 Å."}}, "hops": [{"hop": 1, "between": ["A", "A"], "largest_moves": "H by 2.1 Å", "r2SCAN_energies_along_it_eV": [0.0, 0.04, 0.27, 0.78, 0.28, 0.04, 0.0], "is_the_highest": true}, {"hop": 2, "between": ["A", "A"], "largest_moves": "H by 1.7 Å", "r2SCAN_energies_along_it_eV": [0.0, 0.1, 0.37, 0.18, 0.04, 0.01]}], "a_sequence_of_hops_that_repeats": [1, 2], "at_the_highest_saddle": "Nearest to the guest are 1 Ga at 1.79 Å and 2 P at 1.84 Å."}, "r2SCAN_as_relaxed_by_sites_in_the_supercell_eV": {"64": 0.76, "216": 0.78, "64, for the larger cell's form and saddle": 0.76}, "structures": {"about": "The cells are the host's r²SCAN ones. The atoms are those within 4.5 Å of the guest, in Å from it, as r²SCAN relaxed them. The saddle needn't lie beside the lowest form.", "space_group": "F-43m (216)", "conventional_cell_ang": [[5.451, 0.0, 0.0], [0.0, 5.451, 0.0], [0.0, 0.0, 5.451]], "supercell_ang": [[0.0, -16.353, 0.0], [-16.353, 0.0, 0.0], [0.0, 0.0, -16.353]], "lowest_form": ["H 0.00 0.00 0.00", "P -0.82 -0.82 -0.82", "Ga 1.08 1.09 1.09", "Ga 0.78 -2.05 -2.05", "Ga -2.06 -2.05 0.78", "Ga -2.06 0.79 -2.06", "P 2.17 -0.63 2.17", "P 2.16 2.17 -0.63", "P -0.63 2.17 2.17", "P 2.11 -3.34 -0.61", "P 2.11 -0.61 -3.34", "P -0.61 -3.34 2.11", "P -3.34 -0.61 2.11", "P -0.61 2.12 -3.34", "P -3.34 2.12 -0.61", "Ga 3.50 -1.98 0.73", "Ga 3.50 0.73 -1.98", "Ga 0.73 -1.98 3.50", "Ga -1.98 0.73 3.50", "Ga 0.73 3.50 -1.98", "Ga -1.98 3.50 0.73"], "highest_saddle": ["H 0.00 0.00 0.00", "Ga 0.00 -1.79 0.00", "P 1.30 -0.09 -1.30", "P -1.30 -0.09 1.30", "Ga -0.03 1.27 -2.74", "Ga -2.74 1.27 -0.03", "Ga 2.75 1.27 0.04", "Ga 0.04 1.27 2.75", "P -1.37 2.63 -1.37", "P 1.38 2.63 1.38", "P -1.42 -2.91 -1.42", "P 1.42 -2.91 1.42", "Ga 0.00 3.98 0.00", "Ga 2.72 -1.52 -2.71", "Ga -2.71 -1.52 2.72", "Ga -2.75 -1.46 -2.75", "Ga 2.76 -1.46 2.76", "P -1.37 -0.12 -4.10", "P -4.10 -0.12 -1.37", "P 4.10 -0.12 1.37", "P 1.37 -0.12 4.10"]}, "warnings_in_any_run_including_those_set_aside": {"cutoff_below_recommended": "The cutoff of 420 eV is below the recommended 500 eV.", "neb_end_point": "The last end point is at least 0.444 eV higher than another geometry on the same side of the energy maximum, so the barrier from this end point is underestimated.", "lost_moment": "An atom or the cell lost its initial magnetic moment."}, "run_times": ["a first look at one charge, with several r²SCAN relaxations side by side, in our DFT code (65 atoms): 619 s on 16 vCPUs (AMD EPYC).", "a stretch of the search, which is many r²SCAN relaxations and elastic bands, in our DFT code, 3 runs (65 to 217 atoms): 2,065 to 6,237 s each on 16 vCPUs (AMD EPYC).", "r²SCAN single point, in our DFT code, 2 runs (65 atoms): 42 to 48 s each on 16 vCPUs (AMD EPYC).", "r²SCAN single point, at the higher cutoff and on the finer mesh, in our DFT code, 2 runs (217 atoms): 286 to 360 s each on 16 vCPUs (AMD EPYC).", "relaxations in r²SCAN and then in HSE06, in our DFT code (65 atoms): 182 s on 16 vCPUs (AMD EPYC).", "elastic bands in r²SCAN and then in HSE06, with their ends' relaxations, in our DFT code (65 atoms): 762 s on 16 vCPUs (AMD EPYC).", "HSE06 single point, in our DFT code (65 atoms): 130 s on 16 vCPUs (AMD EPYC).", "r²SCAN single points that test a closed shell against spin-polarised states, in our DFT code (217 atoms): 641 s on 16 vCPUs (AMD EPYC).", "r²SCAN and HSE06 single points that test a closed shell against spin-polarised states, in our DFT code, 2 runs (65 atoms): 782 to 838 s each on 16 vCPUs (AMD EPYC)."]}